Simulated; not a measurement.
{"formula": "BaTiF6", "space_group": "R-3", "property": "spin–orbit splittings at the band edges", "method": {"name": "r²SCAN with spin–orbit coupling", "program": "dft", "known_error": "In our tests on 11 semiconductors with no atom heavier than tellurium, r²SCAN's split-off energies were typically 5% under the measured ones (in Carrier and Wei, arXiv:cond-mat/0403409), while its gaps are usually too narrow, and its spin splittings have had only one test against measurement (Sakano et al., arXiv:1205.3005)."}, "notes": ["The bands, and so the gap, were made self-consistent with spin–orbit coupling, with no atom moved.", "The crystal has an inversion, which with time reversal keeps every level twofold, so no band's spins are split.", "Coordinates of k are in the reciprocal axes of the conventional cell.", "The remaining notes are on the crystal's structure and ground state.", "The gap of a halide in r²SCAN is typically 25 to 35% too narrow, by our tests."], "values": {"r²SCAN_gap_without_the_coupling_eV": 5.55, "r²SCAN_gap_with_the_coupling_eV": 5.53, "valence_top_at": "zone-boundary point k = (0, 0, 1.5)", "conduction_bottom_at": "zone-boundary point k = (0, 0.5, 1)", "valence_spin_splitting_meV": 0, "valence_spin_splitting_coefficient_α_eV_Å": 0, "conduction_spin_splitting_meV": 0, "conduction_spin_splitting_coefficient_α_eV_Å": 0}, "structure": {"cell": {"a": 5.424, "c": 15.322}, "sites": [["Ba", "3a", 0, 0, 0], ["Ti", "3b", 0, 0, 0.5], ["F", "18f", 0.0568, 0.304, 0.4287]], "relaxed_in": "r²SCAN", "starting_structure": "a calculated one from the Alexandria database"}, "ground_state": {"method": "r²SCAN", "program": "dft", "energy_above_hull_meV_per_atom": 59, "magnetic_order": "none"}, "notes_on_the_results": {"notes": ["Without the coupling, the conduction edge at the zone-boundary point k = (0, 0.5, 1) has three levels within 107 meV. With it, the second pair of levels there lies 54 meV higher than the first, and the third 115 meV higher. The closest fit to one threefold level has a split-off energy of 37 meV. That doesn't count as a value, since unrelated levels can fit so small an energy by chance.", "Without the coupling, the valence edge isn't a threefold level that lies clear of the other bands, so it gets no split-off energy.", "The remaining notes are on the crystal's structure and ground state.", "The crystal lies 59 meV per atom above another structure of this formula, one from the Materials Project in space group R-3m."]}, "run_times": {"this_property": ["r²SCAN+SOC single point with band energies (8 atoms, 81 k-points, with a search for the band edges over many further k-points): 7 s on 16 vCPUs (Intel Xeon)."]}}